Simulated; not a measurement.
{"formula": "CsSrMnBr5", "space_group": "C2/c", "property": "refractive index and optical absorption", "method": {"name": "r²SCAN+U+rVV10 by independent particles, moved to HSE06's gap, without excitons, local fields, phonons or spin–orbit coupling", "program": "dft", "known_error": "We have no test on magnets, and in our tests on 54 other crystals with direct gaps over 1.2 eV, it missed the refractive index measured below the gap by 3% on average."}, "notes": ["In a magnet one shift for all transitions is crude, and those within an ion's own shell, which colour many such crystals, are missing.", "The onsets share the error of HSE06's gap. We have no test on such salts of divalent manganese, and in our tests on ten ionic halides without moments, to which it gave 4 to 6 eV, HSE06 was 1.1 to 2.6 eV narrower than the measured band gap.", "The remaining notes are on the crystal's structure and ground state.", "In our tests on five chlorides and bromides, the gap in r²SCAN with a U was up to 1.5 eV too narrow.", "r²SCAN+U+rVV10 can choose the wrong magnetic order, or give one to a crystal that really has none."], "caution": "The crystal's structure or ground state is in some doubt; see the notes after the results.", "structure": {"cell": {"a": 9.701, "b": 13.291, "c": 10.471, "beta": 112.64}, "sites": [["Cs", "4e", 0, 0.3547, 0.25], ["Sr", "4a", 0, 0, 0], ["Mn", "4e", 0, 0.6856, 0.25], ["Br", "4e", 0, 0.0948, 0.25], ["Br", "8f", 0.1171, 0.2098, 0.6187], ["Br", "8f", 0.179, 0.4226, 0.9426]], "relaxed_in": "r²SCAN+U+rVV10 (U = 1.7 eV on Mn)", "starting_structure": "a calculated one from the Alexandria database"}, "values": {"refractive_index_at_long_wavelengths": 1.69, "electronic_permittivity": 2.86, "refractive_index_at_589_nm": 1.72, "refractive_index_at_589_nm_by_polarisation": {"at 11° from a": 1.71, "along b": 1.73, "at 12° from c": 1.73}, "birefringence_at_long_wavelengths": 0.017, "birefringence_at_589_nm": 0.019, "abbe_number": 34, "onset_of_direct_absorption_at_1_per_μm_eV": 5.12, "onset_above_band_gap_eV": 0.13, "onset_of_direct_absorption_at_10_per_μm_eV": 5.9, "direct_absorption_at_589_nm_per_μm": 0, "efficiency_of_an_ideal_solar_cell_0.5_μm_thick_by_direct_absorption_percent": 0.0}, "ground_state": {"method": "r²SCAN+U+rVV10", "program": "dft", "energy_above_hull_meV_per_atom": 91, "magnetic_order": "ferromagnetic", "kind_of_order_is_decided_in_this_method": false}, "notes_on_the_results": {"notes": ["Every transition is moved up by 0.71 eV, which makes the least direct gap 4.99 eV, as in HSE06. That is also its band gap.", "The transition across r²SCAN+U+rVV10's least direct gap, at Γ, is allowed: its Kane energy 2|p|²/m is 1.91 eV, as a mean over polarisations. Another strong transition lies only 0.11 eV higher, and isn't counted.", "Some polarisation reaches 1 per μm at 5.04 eV, and at 5.15 eV all of them do, a spread of 0.11 eV. The first polarisation lies nearly perpendicular to the bc plane and the last along c, 81° apart.", "Up to 12 eV, the mean ε₂, smoothed by 0.1 eV, has peaks of 2.3 at 6.4 eV, 4.3 at 8.4 eV and 3.7 at 9.6 eV.", "The remaining notes are on the crystal's structure and ground state.", "The magnetic order is undecided, since the lowest states are too close to rank with confidence.", "The gap depends on the order: in r²SCAN+U+rVV10 and on the same k-points, another state, with opposed spins and no net moment, has a gap that is 0.30 eV wider."]}, "run_times": {"this_property": ["HSE06 single point with band energies (16 atoms, 12 k-points, bands at 4 k-points, spin-polarised): 78 s on 16 vCPUs (Intel Xeon).", "r²SCAN+U+rVV10 single point with independent-particle optics (16 atoms, 84 k-points, 198 bands, k·p interpolation between the k-points, spin-polarised): 2.2 min on 16 vCPUs (Intel Xeon).", "r²SCAN+U+rVV10 single point with independent-particle optics (16 atoms, 84 k-points, 1 k-point for the optics, 68 empty bands, spin-polarised): 1.7 min on 16 vCPUs (Intel Xeon).", "Together these used 84 vCPU-minutes."]}}